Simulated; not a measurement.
{"formula": "CuIn2S4", "space_group": "I-4", "property": "magnetic moments under pressure", "method": {"name": "r²SCAN, from cells of slightly less and more volume with the shape and atoms relaxed, at 0 K", "program": "dft", "known_error": "In our tests of r²SCAN on three strongly magnetic metals, the net moment's fall with pressure was within 12% of the measured one in two of them, but three times too small in YFe₂, and in 29 crystals whose d ln m/d ln V was 1 or more, another meta-GGA found no magnetic order in half, and typically differed by a factor of two in the rest."}, "caution": "Some of these results are doubtful; see the notes after them.", "values": {"log_moment_slope_with_log_volume": 6.83, "hydrostatic_bulk_modulus_GPa": 35.3}, "structure": {"cell": {"a": 5.394, "c": 11.268}, "sites": [["Cu", "2a", 0, 0, 0], ["In", "2b", 0, 0, 0.5], ["In", "2c", 0, 0.5, 0.25], ["S", "8g", 0.216, 0.2518, 0.874]], "relaxed_in": "r²SCAN", "starting_structure": "a calculated one from the Open Quantum Materials Database"}, "ground_state": {"method": "r²SCAN", "program": "dft", "energy_above_hull_meV_per_atom": 101, "magnetic_order": "ferromagnetic", "kind_of_order_is_decided_in_this_method": false}, "notes_on_the_results": {"notes": ["With 2% less and more volume (steps of 0.02 in ln V), and the shape and atoms relaxed, in the same magnetic order, the pressure changes by +0.74 and −0.68 GPa, which is a bulk modulus of 35.3 GPa. Each 1% of volume changes a by 0.36% and c by 0.28%.", "The integral of the spin density's size, which is 0.12 μB per atom, changes by −16.17% when squeezed and by +11.17% when stretched, so d ln m/d ln V is 6.83. The net moment changes by −0.128 and +0.087 μB per formula unit.", "In this method a strain lowers the structure's energy, so it is mechanically unstable, and these results are for it with its symmetry kept.", "The remaining notes are on the crystal's structure and ground state.", "Another structure of this formula, one from the Materials Project in space group Fd-3m, lies 35 meV per atom below the crystal.", "The magnetic order is undecided, since the lowest states are too close to rank with confidence. DFT often gives a metal weak moments that the real one lacks, so this one's may not be real."]}, "run_times": {"this_property": ["r²SCAN relaxation in a fixed cell, 7 runs (7 atoms, 600 k-points, spin-polarised): from 14 s (1 step) to 48 s (4 steps) on 16 vCPUs, summing to 3.9 min."]}}